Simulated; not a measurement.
{"title": "Selective deposition: the packing of a layer of SiMe₂(C₂H₄CF₃)(NMe₂) [(dimethylamino)dimethyl(3,3,3-trifluoropropyl)silane] on bare Ru(0001)", "series": [{"series": "Selective deposition: a layer of SiMe₂(C₂H₄CF₃)(NMe₂) [(dimethylamino)dimethyl(3,3,3-trifluoropropyl)silane] on each surface", "what_changes": "the surface"}, {"series": "Selective deposition: a layer of each inhibitor on bare Ru(0001)", "what_changes": "the inhibitor"}], "layer": "a layer of SiC₇H₁₅NF₃ from SiMe₂(C₂H₄CF₃)(NMe₂), held by C–Ru and N–Ru bonds", "equation": "SiMe₂(C₂H₄CF₃)(NMe₂) → SiC₇H₁₅NF₃* + ½ H₂", "notation": "A star marks what is bound to the surface.", "method": {"slab": "The slab was cut from the bulk crystal, with 4 atomic layers. The lowest 2 are held at the bulk's places. Its pattern was then repeated in a wider cell. For this record DFT relaxed all but the 50 held atoms of the slab's 100 (Ru₁₀₀), in a periodic cell of 13.49 by 13.49 Å at 120° (1.57 nm²) that is 27.5 Å high.", "dft": "Plane-wave PAW DFT, with a cutoff of 570 eV (around which the plane waves fade out), a 2×2 mesh of k-points shifted from Γ by 0.5 and 0.5 of a step, Gaussian smearing of 0.2 eV and a dipole correction. Each gas is one molecule in a box, at the same cutoff. Structures were converged on r²SCAN+rVV10's own forces, nearly always to 0.04 eV/Å, and to 0.1 unless a doubt says otherwise, by our optimiser, in which a learned potential only chooses the next point. Each energy is then a single point with a search for lower electronic states, magnetic ones included. The values in optB88-vdW, rev-vdW-DF2 and RPBE are such single points on r²SCAN+rVV10's structures, and not those methods' own minima or saddles. RPBE has no dispersion term, so can put a state that dispersion binds, as it does a large adsorbed molecule, far too high.", "form": "Its form is the product of a first reaction on the clean face: scission of one of its C–H bonds. Our rule on r²SCAN+rVV10's rates picked it as the likeliest to last, of the forms that were calculated. The hydrogen that it leaves on the face is taken to go as H₂, with no barrier calculated. The fragment may well go on to lose more, which this layer leaves out.", "search": "Molecules were added one at a time, from 405 starts in all, which the potential PET-MAD (PET-MAD-S 1.6, learned from r²SCAN without spin), with D3(BJ) added, relaxed and ranked. The molecules could change their sites, and evenly spaced starts were tried too. The best were also annealed from 450 K with a second learned potential. At each listed coverage DFT took a few steps from the best few of each search, and relaxed the lowest. A lower packing may exist.", "lower_forms": "In r²SCAN+rVV10, a start from the packing of an inhibitor with other tails found the cell with 3 molecules 0.17 eV lower. DFT relaxed each such form, in which molecules or protons have moved, and perhaps some of the face's own atoms and bonds. The energies below are the lowest forms', but the structures, their other properties and the run times are the first search's. The energy of taking one molecule from the full layer, or of filling its hole, doesn't use that other inhibitor's packing.", "warnings": "The optimiser's points go through the program's interface for dynamics, which can warn of a trajectory's energy whenever the search jumps to an unrelated structure. A real change of electronic state at a given structure shows against its single point, and is then listed as a doubt."}, "known_errors": ["This method's transition states missed our check against measurements: r²SCAN+rVV10 put 18 of 19, mostly of small molecules on silicon and metals, lower against the gas than experiments do, and was off by 0.38 eV on average (76% of their mean size, or 3.7 decades in a rate at 250 °C), and rev-vdW-DF2 by 0.30 eV (59%). A second check judged r²SCAN+rVV10's mean errors by pass marks that we fixed beforehand. Its measurements are mostly of small molecules, and its desorptions mostly of weakly bound ones, near 200 K. The 55 free-energy barriers to desorption from metals were 22% off, mostly too high, which passes, but is no better than guessing one value for all (rev-vdW-DF2 was 30% off, mostly too low, and misses). Without Au and Ag r²SCAN+rVV10's error is 32%, which would miss. The 31 on bare oxides and graphite were 18% off, which passes (rev-vdW-DF2 was 29% off, and misses). The 20 prefactors of desorption were 1.5 decades off, mostly too high, which only just passes, but is no better than guessing one value for all. The 16 free-energy barriers to a first reaction on metals were 26% off, mostly too low, which misses (rev-vdW-DF2 was 26% off, mostly too low, and misses). The 14 free-energy barriers to a layer's decomposition on metals were 51% off, mostly too high, which misses, and is no better than guessing one value for all (rev-vdW-DF2 was 50% off, and misses). The worst was four times too high, in a perfect layer that left its fragments no free site, and 3 more layers gave no value. The 10 chances that a precursor reacts at a collision were 4.2 decades off, too high in 8, which misses, and is no better than guessing one value for all (rev-vdW-DF2 was 4.0 decades off, too high in 8, and misses). About half of those references are our estimates from the dose that saturates a face, whereas the calculation is for its best site. The 12 chances that H₂ or CH₄ reacts at a collision with a metal were 1.6 decades off, too high in 12, which passes (rev-vdW-DF2 was 1.0 decades off, too high in 10, and passes). The 43 full layers' densities were 27% off, which misses. On metals the outcome was right for 42 of 43 molecules that react on heating, and 18 of 27 that leave whole, which misses. Another 5 of its slowest cases hadn't ended. No rate was checked for a precursor of Mo, Ru or Hf, on a native oxide, or for any precursor on a layer.", "Of 30 random early layers that were searched again, twice as hard and from another seed, 28 (nine on conductors) were compared in r²SCAN+rVV10, as the other two had since been given another form. The full layer's count changed in 10 (36%), by one molecule in seven and by two in three, so its density is rough. At the same coverage the mean energy of adding moved by 0.05 eV on average (4% of its mean size), either way. The first molecule's moved by over 0.1 eV in five, and by 0.69 eV (32%) at most.", "Every molecule takes one form, that of the first on the clean face, and counts only if it lies about as close to the face as that. Later reactions, such as further bonds to the face or cross-links, are left out, as are the barriers to adding each molecule. The cell holds a whole number of molecules, so the density comes in steps of 0.63 per nm². A real layer has disorder and gaps that so small a cell can't show.", "Energies are electronic ones, extrapolated to no smearing, with no zero-point, thermal or entropy terms and no spin–orbit coupling. They hold for this slab and coverage, and the slab's size wasn't varied for this case.", "These are calculated steps on ideal slabs, and no forecast of whether or where a film grows, even where the methods agree. A rule that we built on such steps called 22 of 50 published cases of selective deposition rightly (44%), where always saying “no selectivity” gets 25."], "coverages": {"about": "An energy of adding is the equation's, for each molecule that was added since the row before, and is negative where that is favourable. Heights are those of each molecule's top atom above the clean face's four highest heavy atoms. The hidden share and the widest opening (a circle's diameter) are of the molecules' van der Waals spheres, seen from straight above. The spacing is the mean distance to the nearest molecule's foot. Charges are Bader's, for each molecule's largest fragment. All but the energies are r²SCAN+rVV10's.", "in_order": [{"molecules": 0, "per_nm2": 0.0, "dipole_e_Å": 0.04, "work_function_eV": 5.14}, {"molecules": 1, "per_nm2": 0.6, "energy_of_adding_eV": {"r²SCAN+rVV10": -1.74, "rev-vdW-DF2": -1.38, "optB88-vdW": -1.37, "RPBE": 0.81}, "bonds_to_the_face": {"C–Ru": {"for_each_molecule": 3.0, "mean_Å": 2.31}, "N–Ru": {"for_each_molecule": 1.0, "mean_Å": 2.3}}, "heights_Å": [5.4], "spacing_Å": 13.5, "hidden_share": 0.36, "widest_opening_Å": 7.5, "charge_e": -0.34, "dipole_e_Å": 0.75, "work_function_eV": 4.32}, {"molecules": 2, "per_nm2": 1.3, "bonds_to_the_face": {"C–Ru": {"for_each_molecule": 2.5, "mean_Å": 2.28}, "N–Ru": {"for_each_molecule": 1.0, "mean_Å": 2.34}}, "heights_Å": [5.4, 5.9], "spacing_Å": 6.6, "hidden_share": 0.68, "widest_opening_Å": 5.2, "charge_e": -0.38, "dipole_e_Å": 1.18, "work_function_eV": 3.82}, {"molecules": 3, "per_nm2": 1.9, "is": "the full layer", "bonds_to_the_face": {"C–Ru": {"for_each_molecule": 2.7, "mean_Å": 2.29}, "N–Ru": {"for_each_molecule": 1.0, "mean_Å": 2.36}}, "heights_Å": [5.6, 6.0, 7.0], "spacing_Å": 6.1, "hidden_share": 0.92, "widest_opening_Å": 1.3, "charge_e": -0.39, "dipole_e_Å": 1.32, "work_function_eV": 3.65}, {"molecules": 4, "per_nm2": 2.5, "is": "one more than the full layer", "bonds_to_the_face": {"C–Ru": {"for_each_molecule": 2.5, "mean_Å": 2.33}, "N–Ru": {"for_each_molecule": 0.8, "mean_Å": 2.36}}, "heights_Å": [7.2, 7.4, 7.4, 7.6], "spacing_Å": 5.6, "hidden_share": 0.99, "widest_opening_Å": 0.6, "charge_e": -0.4, "dipole_e_Å": 0.79, "work_function_eV": 4.23}]}, "full_layer": {"criterion": "By our own criterion the layer is full once further molecules would each gain over 1.3 eV less than the first, on average. That is, roughly and within bounds of our own, how much more weakly a molecule could bind and still be taken up and stay at 200 °C.", "molecules": 3, "per_nm2": 1.9, "count_by_each_method_among_the_listed_coverages": {"r²SCAN+rVV10": 3, "rev-vdW-DF2": 3, "optB88-vdW": 3, "RPBE": 3}}, "values": [{"quantity": "the energy of adding the first molecule", "eV": {"r²SCAN+rVV10": -1.74, "rev-vdW-DF2": -1.38, "optB88-vdW": -1.37, "RPBE": 0.81}, "agreement": "The slab's 3 methods with dispersion agree on the sign, and span 0.37 eV, or 21% of r²SCAN+rVV10's value. RPBE, without dispersion, has the opposite sign to r²SCAN+rVV10."}, {"quantity": "the mean energy of adding a molecule, up to the full layer", "eV": {"r²SCAN+rVV10": -1.52, "rev-vdW-DF2": -1.2, "optB88-vdW": -1.24, "RPBE": 1.06}, "agreement": "The slab's 3 methods with dispersion agree on the sign, and span 0.32 eV, or 21% of r²SCAN+rVV10's value. RPBE, without dispersion, has the opposite sign to r²SCAN+rVV10."}], "notes": ["On a 3×3 mesh of k-points, r²SCAN+rVV10 moves the first molecule's energy by +0.02 eV (1%).", "On a 3×3 mesh of k-points, r²SCAN+rVV10 moves the full layer's mean energy by +0.02 eV (2%)."], "structure": {"about": "The full layer as r²SCAN+rVV10 relaxed it, in Å, without the hydrogens on carbon. The vacuum lies along +z.", "cell_in_the_plane": [[13.49, 0.0], [-6.74, 11.68]], "molecules": ["Si 2.82 9.82 15.33; C 3.66 11.41 15.80; C 3.68 8.77 14.07; F 5.67 7.92 18.79; C 4.70 8.72 18.29; F 4.09 9.30 19.33; F 5.33 9.70 17.61; C 3.75 7.93 17.43; C 2.56 8.73 16.88; C 0.13 9.18 15.10; N 1.15 10.17 14.69; C 0.66 11.48 15.18", "Si 9.17 6.52 15.29; C 9.99 6.95 16.93; C 10.52 6.31 14.03; F 7.00 3.58 17.91; C 7.59 2.98 16.86; F 8.18 1.86 17.34; F 6.60 2.58 16.03; C 8.59 3.87 16.16; C 7.94 5.17 15.71; C 6.91 8.03 15.37; N 8.24 7.98 14.74; C 8.93 9.22 15.14", "Si 1.99 3.32 15.28; C 1.94 4.24 16.93; C 2.62 4.53 14.01; F 5.07 0.82 17.64; C 3.96 0.14 17.29; F 4.32 -0.68 16.27; F 3.64 -0.66 18.33; C 2.82 1.05 16.92; C 3.07 1.81 15.61; C -0.11 1.59 15.25; N 0.28 2.94 14.81; C -0.68 3.88 15.42"], "atoms_of_the_face_that_they_are_bonded_to": "Ru 2.71 3.15 12.33; Ru 0.01 3.07 12.41; Ru 9.45 5.45 12.36; Ru 4.07 5.41 12.31; Ru 1.36 5.45 12.30; Ru -1.36 5.46 12.30; Ru 8.07 7.82 12.40; Ru 2.69 7.79 12.29; Ru -2.67 7.78 12.29; Ru 4.03 10.09 12.36; Ru 1.30 10.15 12.38"}, "run_times": ["search for a layer's packing with the learned potential PET-MAD and D3(BJ), 5 runs (127 to 235 atoms): 214 to 960 s each on 32 vCPUs (Intel Xeon).", "r²SCAN+rVV10 relaxation, with the learned potential PET-MAD choosing the steps, 3 runs (100 to 154 atoms): 105 to 513 s each on 16 vCPUs (AMD EPYC, Intel Xeon).", "r²SCAN+rVV10 single point, with a search for lower electronic states, 6 runs (100 to 181 atoms): 2,056 to 4,421 s each on 16 vCPUs (AMD EPYC, Intel Xeon).", "anneals by molecular dynamics, and relaxations with a learned potential, and not DFT, 5 runs (127 to 235 atoms): 133 to 195 s each on one shared H100.", "r²SCAN+rVV10 start of a relaxation, with the learned potential PET-MAD choosing the steps, 25 runs (127 to 235 atoms): 236 to 1,630 s each on 16 vCPUs (AMD EPYC, Intel Xeon).", "a run of the DFT code that needed more memory, 3 runs (127 to 235 atoms): 1,210 to 1,953 s each on 16 vCPUs (Intel Xeon).", "r²SCAN+rVV10 single point, with a search for lower electronic states, 5 runs (100 to 235 atoms): 869 to 4,440 s each on 32 vCPUs (AMD EPYC, Intel Xeon).", "r²SCAN+rVV10 relaxation of a molecule in the DFT code, with the learned potential PET-MAD choosing the steps (28 atoms): 81 s on 16 vCPUs (Intel Xeon).", "r²SCAN+rVV10 single point of a molecule in the DFT code, with a search for lower electronic states (28 atoms): 42 s on 16 vCPUs (AMD EPYC).", "r²SCAN+rVV10 relaxation of a molecule in the DFT code, with the learned potential PET-MAD choosing the steps (2 atoms): 24 s on 8 vCPUs (AMD EPYC).", "r²SCAN+rVV10 single point of a molecule in the DFT code, with a search for lower electronic states (2 atoms): 29 s on 8 vCPUs (AMD EPYC).", "search for a layer's weakest molecule with the learned potential PET-MAD and D3(BJ) (181 atoms): 91 s on 16 vCPUs (Intel Xeon).", "rev-vdW-DF2 single point, with a search for lower electronic states, 5 runs (100 to 208 atoms): 1,189 to 2,241 s each on 16 vCPUs (AMD EPYC, Intel Xeon).", "optB88-vdW single point, with a search for lower electronic states, 4 runs (100 to 208 atoms): 1,434 to 3,171 s each on 16 vCPUs (Intel Xeon).", "RPBE single point, with a search for lower electronic states, 5 runs (100 to 208 atoms): 558 to 2,184 s each on 16 vCPUs (AMD EPYC, Intel Xeon).", "optB88-vdW single point, with a search for lower electronic states (127 atoms): 707 s on 32 vCPUs (Intel Xeon).", "rev-vdW-DF2 single point of a molecule in the DFT code, with a search for lower electronic states (28 atoms): 109 s on 16 vCPUs (Intel Xeon).", "optB88-vdW single point of a molecule in the DFT code, with a search for lower electronic states (28 atoms): 103 s on 16 vCPUs (Intel Xeon).", "RPBE single point of a molecule in the DFT code, with a search for lower electronic states (28 atoms): 51 s on 16 vCPUs (Intel Xeon).", "rev-vdW-DF2 single point of a molecule in the DFT code, with a search for lower electronic states (2 atoms): 18 s on 8 vCPUs (AMD EPYC).", "optB88-vdW single point of a molecule in the DFT code, with a search for lower electronic states (2 atoms): 18 s on 8 vCPUs (AMD EPYC).", "RPBE single point of a molecule in the DFT code, with a search for lower electronic states (2 atoms): 11 s on 8 vCPUs (AMD EPYC)."]}